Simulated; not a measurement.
{"formula": "Rb3LaV2O8", "space_group": "P2_1/m", "property": "electric field gradients and quadrupole couplings", "method": {"name": "r²SCAN", "program": "dft", "known_error": "In our tests on 74 crystals, 83 quadrupole couplings of various elements lay typically 10% from the measured ones, and within 25% four times in five, though small ones can be far off."}, "notes": ["The gradients are for atoms at rest. Vzz is the tensor's principal value of largest size. A coupling is the size of eQVzz/h, for the isotope's tabulated quadrupole moment Q (Stone, IAEA, INDC(NDS)-0833, 2021). A site's number counts its element's sites in the structure's order.", "The remaining notes are on the crystal's structure and ground state.", "In a chromate or an alkali metal's vanadate, the gap in r²SCAN can be too wide, as four were by 15 to 23% in our tests."], "caution": "Some of these results are doubtful; see the notes after them.", "values": {"sites": {"Rb1": {"Vzz_1e21_V_per_m2": -4.67, "asymmetry": 0.35, "isotope": "87Rb", "quadrupole_coupling_size_MHz": 15.1, "highest_NQR_line_MHz": 7.69}, "Rb2": {"Vzz_1e21_V_per_m2": 3.95, "asymmetry": 0.45, "isotope": "87Rb", "quadrupole_coupling_size_MHz": 12.8, "highest_NQR_line_MHz": 6.59}, "Rb3": {"Vzz_1e21_V_per_m2": -2.87, "asymmetry": 0.02, "isotope": "87Rb", "quadrupole_coupling_size_MHz": 9.25, "highest_NQR_line_MHz": 4.63}, "La": {"Vzz_1e21_V_per_m2": -14.9, "asymmetry": 0.21, "isotope": "139La", "quadrupole_coupling_size_MHz": 74.3, "highest_NQR_line_MHz": 15.8}, "V1": {"Vzz_1e21_V_per_m2": 2.44, "asymmetry": 0.2, "Vzz_axis": "at 32° to its shortest bond (to O)", "isotope": "51V", "quadrupole_coupling_size_MHz": 3.06, "highest_NQR_line_MHz": 0.654}, "V2": {"Vzz_1e21_V_per_m2": -0.63, "asymmetry": 0.24, "Vzz_axis": "at 29° to its shortest bond (to O)", "isotope": "51V", "quadrupole_coupling_size_MHz": 0.794, "highest_NQR_line_MHz": 0.169}, "O1": {"Vzz_1e21_V_per_m2": -1.1, "asymmetry": 0.82, "isotope": "17O", "quadrupole_coupling_size_MHz": 0.681, "highest_NQR_line_MHz": 0.185}, "O2": {"Vzz_1e21_V_per_m2": 0.9, "asymmetry": 0.08, "isotope": "17O", "quadrupole_coupling_size_MHz": 0.554, "highest_NQR_line_MHz": 0.166}, "O3": {"Vzz_1e21_V_per_m2": 2.03, "asymmetry": 0.68, "isotope": "17O", "quadrupole_coupling_size_MHz": 1.26, "highest_NQR_line_MHz": 0.351}, "O4": {"Vzz_1e21_V_per_m2": 0.63, "asymmetry": 0.69, "isotope": "17O", "quadrupole_coupling_size_MHz": 0.388, "highest_NQR_line_MHz": 0.108}, "O5": {"Vzz_1e21_V_per_m2": -1.33, "asymmetry": 0.99, "isotope": "17O", "quadrupole_coupling_size_MHz": 0.825, "highest_NQR_line_MHz": 0.219}, "O6": {"Vzz_1e21_V_per_m2": 1.77, "asymmetry": 0.47, "isotope": "17O", "quadrupole_coupling_size_MHz": 1.1, "highest_NQR_line_MHz": 0.317}}}, "structure": {"cell": {"a": 7.862, "b": 6.036, "c": 10.146, "beta": 90.55}, "sites": [["Rb", "2e", 0.0054, 0.25, 0.1903], ["Rb", "2e", 0.3047, 0.25, 0.9191], ["Rb", "2e", 0.8647, 0.25, 0.5874], ["La", "2e", 0.508, 0.25, 0.2913], ["V", "2e", 0.3106, 0.25, 0.5751], ["V", "2e", 0.7317, 0.25, 0.9106], ["O", "2e", 0.2185, 0.25, 0.4219], ["O", "2e", 0.5215, 0.25, 0.5437], ["O", "2e", 0.67, 0.25, 0.0727], ["O", "2e", 0.9448, 0.25, 0.9022], ["O", "4f", 0.2568, 0.0156, 0.6619], ["O", "4f", 0.3449, 0.5161, 0.1678]], "relaxed_in": "r²SCAN", "starting_structure": "a guess, made by putting other elements into another crystal's structure, and relaxing or resizing it with learned potentials"}, "ground_state": {"method": "r²SCAN", "program": "dft", "energy_above_hull_meV_per_atom": 0, "magnetic_order": "none"}, "notes_on_the_results": {"notes": ["By Löwdin's projections, V1's d orbitals hold 3.33 electrons, and dxy + dx²−y² − (dxz + dyz)/2 − dz² is +0.02, with z along the axis of Vzz; V2's d orbitals hold 3.35 electrons, and dxy + dx²−y² − (dxz + dyz)/2 − dz² is −0.06, with z along the axis of Vzz. These counts move charge from anions to cations, so they compare only between sites with like neighbours, and to about 0.03 electron. A positive imbalance makes Vzz more positive, but uneven p orbitals, which aren't counted, often outweigh it.", "Where the asymmetry is near 1, Vzz's sign and axis say little.", "The remaining notes are on the crystal's structure and ground state.", "Learned potentials relaxed some other structures of this formula and put them higher, and DFT didn't calculate them, so one may still be lower."]}, "run_times": {"this_property": ["r²SCAN single point with electric field gradients (28 atoms, 72 k-points): 19 s on 16 vCPUs (Intel Xeon).", "r²SCAN single point (28 atoms, 72 k-points): 24 s on 16 vCPUs (Intel Xeon).", "Together these used 11 vCPU-minutes."]}}